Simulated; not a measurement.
{"formula": "CdZnTe2", "space_group": "Cm", "property": "surface energy and band edges", "of": {"face": "(3 0 -1)", "terminations": ["ZnTe (out of CdZnTe2), with CdZnTe2 at 2.20 Å beneath it as cut", "CdTe (out of CdZnTe2), with CdZnTe2 at 2.20 Å beneath it as cut"]}, "method": {"name": "r²SCAN+rVV10 on a slab, with HSE06 for the band edges that are marked so", "program": "dft", "known_error": "In our tests on ten faces, ionisation energies were on average 0.4 eV off in HSE06 and 0.8 in r²SCAN, and up to 1.1 and 1.7 too low (MgO), and seven faces' affinities 0.3 and 0.4 eV off on average, and up to 0.9 and 1.2; the surface energy is untested."}, "notes": ["The band edges are the crystal's own, and leave out the face's states in the gap, which either side may hold.", "The cut isn't flat, but goes round some atoms.", "The cut breaks 4.5 Cd–Te (2.81 to 2.82 Å) and 2.7 Zn–Te (2.64 Å) bonds per nm², for the two new faces together.", "The slab's two sides differ, so its energy and stress are their means, and any pair of numbers is in the order of the terminations.", "The slab is bare and stoichiometric. A learned potential (PET-OMat) chose its cut and starting positions, from which r²SCAN+rVV10 relaxed it, with its middle held. A reconstruction may have been missed.", "The remaining notes are on the crystal's structure and ground state.", "The gap in r²SCAN+rVV10 is typically 20 to 30% too narrow, by our tests.", "With spin–orbit coupling a gap in r²SCAN+rVV10 is usually too narrow, so it needn't be nearer the real one than the gap without."], "values": {"mean_surface_energy_J_per_m2": 0.49, "ionisation_energy_eV": [5.45, 5.39], "electron_affinity_eV": [4.06, 3.99], "ionisation_energy_hse06_eV": [5.7, 5.63], "electron_affinity_hse06_eV": [3.87, 3.79], "filled_surface_states_above_valence_top_eV": 0.34, "mean_tensile_surface_stress_averaged_over_directions_N_per_m": 0.1, "outer_atoms_move_out_from_slab_middle_A": [{"Te": 0.19, "Zn": {"least": -0.6, "greatest": -0.47}}, {"Te": 0.22, "Cd": {"least": -0.68, "greatest": -0.54}}]}, "structure": {"cell": {"a": 14.74, "b": 4.433, "c": 7.747, "beta": 99.74}, "sites": [["Cd", "2a", 0, 0, 0], ["Cd", "2a", 0.2449, 0, 0.7371], ["Zn", "2a", 0.4938, 0, 0.4858], ["Zn", "2a", 0.7488, 0, 0.2468], ["Te", "2a", 0.1938, 0, 0.0712], ["Te", "2a", 0.4383, 0, 0.7911], ["Te", "2a", 0.6753, 0, 0.5347], ["Te", "2a", 0.9306, 0, 0.3174]], "relaxed_in": "r²SCAN+rVV10", "starting_structure": "a calculated one from the Alexandria database", "slab": {"atoms": 64, "thickness_A": 17.8, "surface_cell": {"a": 4.43, "b": 25.33, "gamma": 90.0}}}, "ground_state": {"method": "r²SCAN+rVV10", "program": "dft", "energy_above_hull_meV_per_atom": 8, "magnetic_order": "none"}, "notes_on_the_results": {"notes": ["The values leave out spin–orbit coupling, which takes the crystal's gap from 1.40 to 1.15 eV, and can move both band edges.", "Another cut of this face gives 0.41 J/m², as the mean of its two sides."]}, "run_times": {"this_property": ["The learned potential PET-OMat, first guess at the structure, which DFT may not use (8 atoms): 7 s on 4 vCPUs (Intel Xeon).", "The learned potential PET-OMat, screening and relaxations of candidate slabs, 3 runs (at most 128 atoms): from 31 s (1 face) to 2.3 min (15 faces) on 16 vCPUs, summing to 4.5 min.", "r²SCAN+rVV10 relaxation in a fixed cell, 8 runs (cell with vacuum): from 30 s (40 atoms, 4 k-points, 4 steps) to 1.8 min (64 atoms, 4 k-points, 6 steps) on 16 vCPUs (AMD EPYC), summing to 9.8 min.", "r²SCAN+rVV10 single point, 14 runs (cell with vacuum): from 13 s (40 atoms, 2 k-points) to 76 s (64 atoms, 5 k-points) on 16 vCPUs, summing to 10 min.", "r²SCAN+rVV10 single point, 4 runs: from 13 s (8 atoms, 55 k-points) to 34 s (40 atoms, 2 k-points, cell with vacuum) on 4 vCPUs (AMD EPYC), summing to 77 s.", "r²SCAN+rVV10 single point with band energies, 4 runs (64 atoms, cell with vacuum): from 2.9 min to 3.7 min (both of those: 6 k-points, bands at 17 k-points) on 16 vCPUs, summing to 13 min.", "r²SCAN+rVV10 single point with band energies, 2 runs (8 atoms, bands at 1 k-point): 7 s (36 k-points) and 15 s (72 k-points) on 4 vCPUs (AMD EPYC).", "HSE06 single point (8 atoms, 72 k-points): 25 s on 16 vCPUs (AMD EPYC).", "HSE06 single point, 4 runs (40 atoms, cell with vacuum): from 15 min (2 k-points) to 34 min (3 k-points) on 16 vCPUs (AMD EPYC), summing to 94 min.", "Together these used 35 vCPU-hours.", "These runs were for 4 cuts of its faces together."]}}